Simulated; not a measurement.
{"title": "Ligand exchange on a hydrogen-ended face, on Ge(100)-(2×1), with one H on each dimer atom: Hf(NEtMe)₄ binds at Ge–H and loses NEtMe as HNEtMe", "sort": "ligand exchange on a hydrogen-ended face", "process": "Steps of this sort occur in a precursor's half-cycle of atomic layer deposition. These molecules and this surface are one of many combinations that were calculated for comparison, and need not be a working process.", "equation": "Ge–H* + Hf(NEtMe)₄ → Ge–Hf(NEtMe)₃* + HNEtMe", "notation": "A star marks what is bound to the surface. NEtMe is ethylmethylamido.", "surface": "Ge(100)-(2×1), with one H on each dimer atom", "molecules": ["Hf(NEtMe)₄, tetrakis(ethylmethylamido)hafnium (TEMAH)", "HNEtMe, ethylmethylamine"], "series": [{"series": "on several surfaces: Hf(NEtMe)₄ binds at X–H and loses NEtMe as HNEtMe", "what_changes": "the surface", "here": "Ge(100)-(2×1), with one H on each dimer atom"}, {"series": "on Ge(100)-(2×1), with one H on each dimer atom: HfL₄ binds at Ge–H and loses L as HL", "what_changes": "the ligand L", "here": "NEtMe"}], "method": {"slab": "The slab was cut from the bulk crystal, with 7 atomic layers and an H-capped back. The lowest 2 layers and their H are held. The cell has r²SCAN+rVV10's own lattice constants. For this record DFT relaxed all but the 32 held atoms of the slab's 80 (Ge₅₆H₂₄), in a periodic cell of 11.31 by 11.31 Å at 90° (1.28 nm²) that is 30 Å high.", "dft": "Plane-wave PAW DFT in our DFT code, with a cutoff of 510 eV (around which the plane waves fade out), a 2×2 mesh of k-points shifted from Γ by 0.5 and 0.5 of a step, Gaussian smearing of 0.01 eV and a dipole correction. Each gas is one molecule in a box, at the same cutoff. Structures were converged on r²SCAN+rVV10's own forces, to 0.03 eV/Å unless a doubt says otherwise, by our optimiser, in which a learned potential only chooses the next point. Each energy is then a single point with a search for lower electronic states, magnetic ones included. The values in HSE06-D3(BJ), rev-vdW-DF2, RPBE and ωB97M-V are such single points on r²SCAN+rVV10's structures, and not those methods' own minima or saddles. RPBE has no dispersion term, so can put a state that dispersion binds, as it does a large adsorbed molecule, far too high.", "search": "Paths were searched with the potential PET-MAD (PET-MAD-S 1.6, learned from r²SCAN without spin), with D3(BJ) added. From 2 choices of reacting atoms it relaxed 224 poses with the bonds half made, tried to climb from 32 of them to saddles, and drove the bonds from 20 other starts, and found 20 paths, repeats included. A second learned potential made 188 further searches for saddles and relaxed 200 poses of the adsorbed gas. The path that is given began as the second potential's proposal. 10 of the lowest paths were then tried in DFT. The record gives one that runs downhill from the gas if there is one, and otherwise the lowest, preferring those without side reactions. Each saddle has a negative curvature in DFT, and was followed down on both sides. A lower path, or another reaction altogether, may exist. Any barrier between the gas and the path's start wasn't searched for in DFT.", "zero_point_terms": "They are harmonic, from the vibrations of 18 atoms at and around the reacting bonds, with all the others held. Each is for r²SCAN+rVV10's own states, and needn't suit a method whose value is between others. None is given for a value whose free molecule isn't wholly among those atoms.", "warnings": "The optimiser's points go through the program's interface for dynamics, which can warn of a trajectory's energy whenever the search jumps to an unrelated structure. A real change of electronic state at a given structure shows against its single point, and is then listed as a doubt."}, "known_errors": ["This sort of step hasn't been checked against measurements. Where 17 of our saddles' energies from the gas were set against experiments, mostly for small molecules on silicon and metals, r²SCAN+rVV10 was off by 0.38 eV on average (70% of their mean size), and too low in 16. On the same structures the error was 0.30 eV (55%) in rev-vdW-DF2, 0.28 eV (51%) in RPBE.", "In 97 random steps of this kind, searched with one potential, a second search with twice the tries found a path more than 0.1 eV lower, or one with no barrier, in 16, where barriers averaged 0.9 eV. Three slower ones hadn't ended, and neither search can find a mechanism that wasn't among its routes.", "On our structures, mostly of non-metals, VASP's single points repeated 133 of r²SCAN+rVV10's barriers to 0.008 eV on average (1% of their mean size), and 159 reaction energies to 0.012 eV (1%). A finer k-mesh moved such values by under 0.01 eV on average (under 1%), and by 0.17 eV at most.", "Energies are electronic ones, extrapolated to no smearing, with no zero-point, thermal or entropy terms and no spin–orbit coupling. They hold for this slab and coverage, and the slab's size wasn't varied for this case."], "doubts": ["Some of these results are doubtful; see the notes after them."], "reacting_bonds": {"site_and_mechanism": "at a GeH bonded to three Ge, with that group's own hydrogen", "bonds_to_form": ["H74–N84", "Hf81–Ge50"], "bonds_to_break": ["Ge50–H74"], "bonds_free_to_break_or_stay": ["Hf81–N84"]}, "outcome": "One saddle was found on the path. The path's largest rise is from the path's end to the products apart.", "values": [{"quantity": "barrier", "definition": "The energy of the saddle less that of the adsorbed complex. The path itself starts 0.13 eV above the latter, and no barrier between those two was calculated.", "eV": {"r²SCAN+rVV10": 0.3, "HSE06-D3(BJ)": 0.37, "rev-vdW-DF2": 0.26, "RPBE": 0.29, "ωB97M-V": 0.58}, "agreement": "The slab's 4 methods with dispersion span 0.32 eV, or 107% of r²SCAN+rVV10's value.", "zero_point_term_to_add_eV": {"r²SCAN+rVV10": -0.03}}, {"quantity": "saddle's energy from the gas", "definition": "The energy of the saddle less that of the reactants apart. It's negative where the saddle lies below the gas's level.", "eV": {"r²SCAN+rVV10": -0.53, "HSE06-D3(BJ)": -0.66, "rev-vdW-DF2": -0.5, "RPBE": 0.96, "ωB97M-V": -0.42}, "agreement": "The slab's 4 methods with dispersion agree on the sign, and span 0.24 eV, or 45% of r²SCAN+rVV10's value. RPBE, without dispersion, has the opposite sign to r²SCAN+rVV10."}, {"quantity": "reverse barrier", "definition": "The energy of the saddle less that of the path's end.", "eV": {"r²SCAN+rVV10": 0.44, "HSE06-D3(BJ)": 0.53, "rev-vdW-DF2": 0.36, "RPBE": -0.21, "ωB97M-V": 0.73}, "agreement": "The slab's 4 methods with dispersion span 0.37 eV, or 84% of r²SCAN+rVV10's value. RPBE, without dispersion, has the opposite sign to r²SCAN+rVV10.", "zero_point_term_to_add_eV": {"r²SCAN+rVV10": -0.21}}, {"quantity": "largest rise", "definition": "Each method's own largest rise from one state to a later one, between the reactants and the products, among the states that it calculated. In r²SCAN+rVV10 it's from the path's end to the products apart.", "eV": {"r²SCAN+rVV10": 0.41, "HSE06-D3(BJ)": 0.37, "rev-vdW-DF2": 0.35, "RPBE": 1.18, "ωB97M-V": 0.58}, "agreement": "The slab's 4 methods with dispersion span 0.23 eV, or 56% of r²SCAN+rVV10's value."}, {"quantity": "adsorption energy", "definition": "The energy of the adsorbed complex less that of the reactants apart. It's negative where the gas binds, before it reacts. Only places near the reacting sites were searched.", "eV": {"r²SCAN+rVV10": -0.84, "HSE06-D3(BJ)": -1.04, "rev-vdW-DF2": -0.76, "RPBE": 0.67, "ωB97M-V": -1.0}, "agreement": "The slab's 4 methods with dispersion agree on the sign, and span 0.28 eV, or 33% of r²SCAN+rVV10's value. RPBE, without dispersion, has the opposite sign to r²SCAN+rVV10."}, {"quantity": "reaction energy", "definition": "The energy of the products apart less that of the reactants apart. It's negative where the step releases energy. The surface after was relaxed from this path's end, and may not be in its lowest form.", "eV": {"r²SCAN+rVV10": -0.56, "HSE06-D3(BJ)": -0.85, "rev-vdW-DF2": -0.51, "RPBE": 0.32, "ωB97M-V": -0.64}, "agreement": "The slab's 4 methods with dispersion agree on the sign, and span 0.34 eV, or 61% of r²SCAN+rVV10's value. RPBE, without dispersion, has the opposite sign to r²SCAN+rVV10."}, {"quantity": "reaction energy before anything leaves", "definition": "The energy of the path's end less that of the reactants apart.", "eV": {"r²SCAN+rVV10": -0.98, "HSE06-D3(BJ)": -1.2, "rev-vdW-DF2": -0.86, "RPBE": 1.18, "ωB97M-V": -1.15}, "agreement": "The slab's 4 methods with dispersion agree on the sign, and span 0.34 eV, or 35% of r²SCAN+rVV10's value. RPBE, without dispersion, has the opposite sign to r²SCAN+rVV10."}, {"quantity": "desorption energy of what leaves", "definition": "The energy of the products apart less that of the path's end. It includes the surface's relaxation afterwards, and no barrier to it was searched for.", "eV": {"r²SCAN+rVV10": 0.41, "HSE06-D3(BJ)": 0.35, "rev-vdW-DF2": 0.35, "RPBE": -0.86, "ωB97M-V": 0.51}, "agreement": "The slab's 4 methods with dispersion agree on the sign, and span 0.16 eV, or 39% of r²SCAN+rVV10's value. RPBE, without dispersion, has the opposite sign to r²SCAN+rVV10."}], "rate_constants": {"about": "log₁₀ of rates in s⁻¹ over one saddle at one site, by harmonic transition-state theory. Each takes its method's energies, and r²SCAN+rVV10's quantum vibrations of the atoms that the zero-point terms cover, with those under 50 cm⁻¹ raised to that. The spread is that of the methods with dispersion. It isn't the whole error, since tunnelling, other paths, anharmonic motion and the other atoms' entropy are left out. None is given where a barrier is too low for the theory, or from a molecule that the method binds by under 3kT. They haven't been checked against measurements, and aren't rates of growth or etching.", "tables": [{"of": "From the adsorbed complex over the saddle. The molecule can desorb instead, so this doesn't rank gases by how readily they react. Another stretch of the step rises by more than this barrier, so the whole step can be slower.", "rates": [{"celsius": 100, "log10_per_second": {"r²SCAN+rVV10": 8.6, "HSE06-D3(BJ)": 7.7, "rev-vdW-DF2": 9.2, "RPBE": null, "ωB97M-V": 4.9}, "spread_in_decades": 4.3}, {"celsius": 200, "log10_per_second": {"r²SCAN+rVV10": 9.4, "HSE06-D3(BJ)": 8.7, "rev-vdW-DF2": 9.9, "RPBE": null, "ωB97M-V": 6.5}, "spread_in_decades": 3.4}, {"celsius": 300, "log10_per_second": {"r²SCAN+rVV10": 9.9, "HSE06-D3(BJ)": 9.3, "rev-vdW-DF2": 10.3, "RPBE": null, "ωB97M-V": 7.5}, "spread_in_decades": 2.8}, {"celsius": 400, "log10_per_second": {"r²SCAN+rVV10": 10.3, "HSE06-D3(BJ)": 9.8, "rev-vdW-DF2": 10.6, "RPBE": null, "ωB97M-V": 8.2}, "spread_in_decades": 2.4}]}, {"of": "Backwards from the path's end over the saddle. The molecule can desorb instead, so this doesn't rank gases by how readily they react.", "rates": [{"celsius": 100, "log10_per_second": {"r²SCAN+rVV10": 9.6, "HSE06-D3(BJ)": 8.4, "rev-vdW-DF2": 10.6, "RPBE": null, "ωB97M-V": 5.7}, "spread_in_decades": 4.9}, {"celsius": 200, "log10_per_second": {"r²SCAN+rVV10": 10.3, "HSE06-D3(BJ)": 9.4, "rev-vdW-DF2": 11.2, "RPBE": null, "ωB97M-V": 7.2}, "spread_in_decades": 4.0}, {"celsius": 300, "log10_per_second": {"r²SCAN+rVV10": 10.8, "HSE06-D3(BJ)": 10.0, "rev-vdW-DF2": 11.5, "RPBE": null, "ωB97M-V": 8.3}, "spread_in_decades": 3.2}, {"celsius": 400, "log10_per_second": {"r²SCAN+rVV10": 11.2, "HSE06-D3(BJ)": 10.5, "rev-vdW-DF2": 11.8, "RPBE": null, "ωB97M-V": 9.0}, "spread_in_decades": 2.8}]}]}, "notes": ["A separate search over sites and conformers found no product of this equation alone that lies more than 0.05 eV below this path's."], "states": {"about": "All of these are r²SCAN+rVV10's, unless a key names another method. An atom's number is its place in the cell, and a bonded neighbour is any atom within about 1.3 times the sum of the covalent radii, which at a saddle can be a mere contact. Energies count from the surface before the step, with any arriving gas far away. An imaginary wavenumber is from DFT's curvature along a direction that the optimiser's model gave, so its size is a lower limit. Stiff vibrations are the harmonic ones above 1300 cm⁻¹, of the atoms around the reacting bonds alone. Bader's charges are left out where their basins were doubtful, and on a slab with covalent bonds between like atoms, where their signs can mislead. Löwdin's are on another scale, and are too positive by the electrons that their orbitals miss, as their mean shows. A slab's gap and edges are those of the whole thin slab at its k-points, surface states and underside included, so they aren't the material's own. Those points omit Γ, so they can overstate even the slab's gap, and serve only to compare states. Where a molecule has no bound empty level, its LUMO is a state of its box. The dipole is the whole cell's, and is positive where its positive end is on top.", "in_order": [{"state": "the surface before the step", "is": "a minimum", "lengths_Å": {"Ge50–H74": 1.54}, "stiff_vibrations_per_cm": [2048, 2056], "bonded_neighbours_Å": {"Ge50": "H74 1.54, Ge42 2.45, Ge47 2.45, Ge53 2.50", "H74": "Ge50 1.54"}, "loewdin_charges_e": {"Ge50": 0.1, "H74": -0.02, "mean of all atoms": 0.03}, "gap_eV": {"r²SCAN+rVV10": 1.39, "HSE06-D3(BJ)": 1.79}, "band_edges_from_the_vacuum_eV": {"r²SCAN+rVV10": {"highest_filled": -4.93, "lowest_empty": -3.54}, "HSE06-D3(BJ)": {"highest_filled": -5.11, "lowest_empty": -3.32}}, "dipole_e_Å": -0.01}, {"state": "the arriving gas", "is": "a molecule of HfC₁₂H₃₂N₄", "lengths_Å": {"Hf81–N84": 2.04}, "bonded_neighbours_Å": {"Hf81": "N96 2.03, N84 2.04, N120 2.05, N108 2.05", "N84": "C85 1.45, C83 1.45, Hf81 2.04"}, "loewdin_charges_e": {"Hf81": 1.3, "N84": -0.44, "mean of all atoms": 0.03}, "homo_lumo_gap_eV": {"r²SCAN+rVV10": 4.32, "HSE06-D3(BJ)": 4.77}}, {"state": "the adsorbed complex", "is": "a minimum off the path, the lowest that was found with the gas whole, which may lie at another site", "energy_eV": -0.84, "lengths_Å": {"Hf81–N84": 2.04, "Hf81–H74": 3.12, "H102–Ge49": 3.07}, "bonded_neighbours_Å": {"Ge49": "H73 1.54, Ge41 2.45, Ge42 2.45, Ge52 2.50", "H74": "Ge50 1.54", "Hf81": "N120 2.03, N96 2.04, N84 2.04, N108 2.04", "N84": "C85 1.45, C83 1.45, Hf81 2.04", "H102": "C95 1.10"}, "loewdin_charges_e": {"Ge49": 0.09, "H74": -0.04, "Hf81": 1.28, "N84": -0.44, "H102": 0.16, "mean of all atoms": 0.03}, "gap_eV": {"r²SCAN+rVV10": 1.34, "HSE06-D3(BJ)": 1.79}, "dipole_e_Å": 0.12}, {"state": "the path's start", "is": "a minimum", "energy_eV": -0.71, "lengths_Å": {"H74–N84": 2.23, "Hf81–Ge50": 4.82, "Ge50–H74": 1.54, "Hf81–N84": 2.08}}, {"state": "the saddle", "is": "a saddle", "energy_eV": -0.53, "lengths_Å": {"H74–N84": 1.47, "Hf81–Ge50": 4.51, "Ge50–H74": 1.74, "Hf81–N84": 2.15}, "angles_deg": {"Ge50–H74–N84": 164, "Hf81–N84–H74": 106, "H74–Ge50–Hf81": 18, "N84–Hf81–Ge50": 40}, "imaginary_wavenumber_per_cm": 711, "bonded_neighbours_Å": {"Ge50": "H74 1.74, Ge42 2.46, Ge47 2.47, Ge53 2.52", "H74": "Ge50 1.74", "Hf81": "N120 2.01, N96 2.01, N108 2.02, N84 2.15, C121 2.79, C109 2.86", "N84": "C85 1.47, C83 1.47, Hf81 2.15"}, "loewdin_charges_e": {"Ge50": -0.1, "H74": 0.09, "Hf81": 1.28, "N84": -0.41, "mean of all atoms": 0.03}, "gap_eV": {"r²SCAN+rVV10": 1.37, "HSE06-D3(BJ)": 1.77}, "dipole_e_Å": 0.78}, {"state": "the path's end", "is": "a minimum", "energy_eV": -0.98, "lengths_Å": {"H74–N84": 1.02, "Hf81–Ge50": 3.16, "Ge50–H74": 2.67, "Hf81–N84": 2.41}, "bonded_neighbours_Å": {"Ge50": "Ge42 2.50, Ge47 2.53, Ge53 2.55, Hf81 3.16", "H74": "N84 1.02", "Hf81": "N120 2.01, N96 2.03, N108 2.05, N84 2.41, C121 2.85, Ge50 3.16", "N84": "H74 1.02, C85 1.48, C83 1.49, Hf81 2.41"}, "loewdin_charges_e": {"Ge50": -0.3, "H74": 0.31, "Hf81": 1.25, "N84": -0.35, "mean of all atoms": 0.03}, "gap_eV": {"r²SCAN+rVV10": 1.35, "HSE06-D3(BJ)": 1.75}, "dipole_e_Å": 0.84}, {"state": "the surface after the step", "is": "a minimum", "lengths_Å": {"Hf81–Ge50": 2.79}, "stiff_vibrations_per_cm": [2031], "bonded_neighbours_Å": {"Ge50": "Ge42 2.47, Ge47 2.48, Ge53 2.52, Hf81 2.79", "Hf81": "N108 2.00, N120 2.01, N96 2.01, C121 2.74, C109 2.76, Ge50 2.79"}, "loewdin_charges_e": {"Ge50": -0.29, "Hf81": 1.15, "mean of all atoms": 0.03}, "gap_eV": {"r²SCAN+rVV10": 1.36, "HSE06-D3(BJ)": 1.75}, "band_edges_from_the_vacuum_eV": {"r²SCAN+rVV10": {"highest_filled": -4.1, "lowest_empty": -2.74}, "HSE06-D3(BJ)": {"highest_filled": -4.3, "lowest_empty": -2.55}}, "dipole_e_Å": 0.58}, {"state": "the leaving gas", "is": "a molecule of C₃H₉N", "lengths_Å": {"H74–N84": 1.01}, "bonded_neighbours_Å": {"H74": "N84 1.01", "N84": "H74 1.01, C85 1.45, C83 1.45"}, "loewdin_charges_e": {"H74": 0.3, "N84": -0.41, "mean of all atoms": 0.04}, "homo_lumo_gap_eV": {"r²SCAN+rVV10": 5.15, "HSE06-D3(BJ)": 5.6}}]}, "structures": {"about": "Positions in Å of the reacting groups and the atoms that hold them, with the vacuum along +z. The slab is periodic in its plane, so two bonded atoms may be printed a cell apart. The minima and saddles are r²SCAN+rVV10's.", "the path's start": "Ge42 7.16 6.98 13.98; Ge47 9.97 9.81 14.02; Ge50 9.00 7.95 15.27; Ge53 10.77 6.19 15.26; H74 8.56 8.26 16.71; Hf81 7.26 7.96 19.76; C82 8.50 11.61 19.11; C83 8.45 10.44 18.13; N84 8.64 9.14 18.76; C85 10.05 8.82 18.89; H86 7.69 11.52 19.84; H87 9.44 11.64 19.65; H88 8.38 12.56 18.58; H89 9.22 10.58 17.35; H90 7.50 10.45 17.59; H91 10.19 7.86 19.40; H92 10.54 8.74 17.91; H93 10.61 9.58 19.46; C94 7.81 4.06 21.40; C95 8.49 5.41 21.25; N96 8.12 6.14 20.06; C97 8.53 5.50 18.82; H98 8.08 3.38 20.59; H99 6.72 4.17 21.40; H100 8.10 3.58 22.34; H101 8.25 6.04 22.12; H102 9.59 5.26 21.27; H103 9.61 5.29 18.81; H104 8.33 6.15 17.96; H105 8.00 4.56 18.63; C106 4.55 8.78 21.94; C107 5.92 9.13 22.49; N108 7.01 8.75 21.62; C109 8.29 9.10 22.21; H110 4.47 7.71 21.76; H111 4.36 9.30 21.00; H112 3.78 9.07 22.65; H113 5.97 10.22 22.68; H114 6.05 8.65 23.47; H115 9.13 8.79 21.57; H116 8.43 8.61 23.18; H117 8.39 10.19 22.36; C118 4.68 5.51 19.32; C119 4.39 6.85 18.67; N120 5.45 7.81 18.86; C121 5.11 9.10 18.30; H122 3.86 4.81 19.14; H123 4.81 5.63 20.40; H124 5.60 5.07 18.93; H125 3.45 7.26 19.07; H126 4.20 6.70 17.59; H127 5.83 9.87 18.61; H128 4.12 9.46 18.64; H129 5.11 9.10 17.20", "the saddle": "Ge42 7.20 7.02 14.02; Ge47 9.94 9.77 14.02; Ge50 8.96 7.99 15.43; Ge53 10.75 6.22 15.26; H74 8.61 8.43 17.07; Hf81 7.24 7.96 19.60; C82 8.26 11.48 19.02; C83 8.41 10.45 17.91; N84 8.63 9.07 18.39; C85 10.05 8.85 18.71; H86 7.42 11.24 19.67; H87 9.16 11.54 19.63; H88 8.09 12.47 18.59; H89 9.24 10.73 17.25; H90 7.52 10.45 17.28; H91 10.20 7.87 19.15; H92 10.65 8.90 17.79; H93 10.44 9.61 19.40; C94 7.82 4.15 21.40; C95 8.54 5.48 21.16; N96 8.11 6.18 19.96; C97 8.44 5.50 18.72; H98 7.99 3.45 20.59; H99 6.74 4.32 21.48; H100 8.17 3.69 22.32; H101 8.38 6.14 22.01; H102 9.62 5.29 21.10; H103 9.52 5.30 18.64; H104 8.17 6.12 17.85; H105 7.91 4.55 18.59; C106 4.58 9.05 21.74; C107 5.98 9.35 22.26; N108 7.03 8.86 21.39; C109 8.34 9.15 21.95; H110 4.44 7.97 21.61; H111 4.40 9.53 20.78; H112 3.84 9.41 22.45; H113 6.09 10.44 22.39; H114 6.10 8.91 23.26; H115 9.14 8.74 21.31; H116 8.47 8.69 22.94; H117 8.52 10.22 22.05; C118 4.63 5.50 19.33; C119 4.34 6.81 18.62; N120 5.42 7.76 18.77; C121 5.13 9.03 18.13; H122 3.80 4.80 19.20; H123 4.78 5.66 20.40; H124 5.53 5.02 18.93; H125 3.42 7.25 19.02; H126 4.15 6.62 17.55; H127 5.88 9.79 18.40; H128 4.16 9.43 18.44; H129 5.13 8.97 17.03", "the path's end": "Ge42 7.24 7.03 14.07; Ge47 9.90 9.72 14.10; Ge50 8.93 7.97 15.65; Ge53 10.77 6.23 15.29; H74 9.98 9.79 17.29; Hf81 8.15 8.21 18.70; C82 7.71 11.89 18.56; C83 8.65 11.28 17.54; N84 9.46 10.15 18.09; C85 10.46 10.66 19.05; H86 6.98 11.16 18.92; H87 8.24 12.29 19.42; H88 7.17 12.71 18.09; H89 9.35 12.04 17.16; H90 8.11 10.89 16.68; H91 11.18 9.88 19.28; H92 11.00 11.51 18.62; H93 9.97 10.97 19.97; C94 8.91 5.30 21.35; C95 9.80 5.90 20.27; N96 9.06 6.45 19.14; C97 8.71 5.39 18.20; H98 8.28 4.50 20.94; H99 8.25 6.07 21.75; H100 9.51 4.89 22.16; H101 10.43 6.67 20.72; H102 10.49 5.13 19.89; H103 9.60 4.96 17.73; H104 8.06 5.77 17.40; H105 8.16 4.58 18.69; C106 5.55 9.58 20.90; C107 6.97 9.67 21.40; N108 7.98 9.01 20.59; C109 9.21 8.95 21.35; H110 5.20 8.55 20.91; H111 5.44 9.96 19.88; H112 4.90 10.17 21.55; H113 7.25 10.74 21.52; H114 7.01 9.25 22.42; H115 10.05 8.61 20.74; H116 9.13 8.26 22.20; H117 9.49 9.93 21.77; C118 5.51 5.97 19.66; C119 5.11 7.05 18.68; N120 6.21 7.89 18.27; C121 5.76 8.88 17.31; H122 4.63 5.43 20.01; H123 6.02 6.40 20.53; H124 6.19 5.25 19.20; H125 4.33 7.69 19.13; H126 4.64 6.59 17.80; H127 6.57 9.57 17.03; H128 4.93 9.49 17.70; H129 5.42 8.41 16.37"}, "notes_on_the_results": {"doubts": ["Another proposed path, which might be lower, came to nothing in DFT. The path has a hump, at which no saddle was found."]}, "run_times": ["search for the step's paths with the learned potential PET-MAD and D3(BJ) (129 atoms): 5,270 s on 16 vCPUs (AMD EPYC).", "first guesses at the step's saddles with the learned potential PET-MAD and D3(BJ) (129 atoms): 782 s on 16 vCPUs (AMD EPYC).", "searches for saddles and their ends with a learned potential, and not DFT, 3 runs (129 atoms): 29 to 240 s each on one shared H100.", "turning groups about their bonds, with no energies: 2 s on 4 vCPUs (Intel Xeon).", "relaxations with a learned potential, and not DFT, 2 runs (116 to 129 atoms): 29 to 39 s each on one shared H100.", "checks of the proposed structures with the learned potential PET-MAD and D3(BJ), 2 runs (129 atoms): 120 to 345 s each on 8 vCPUs (AMD EPYC).", "r²SCAN+rVV10 relaxation in our DFT code, with the learned potential PET-MAD choosing the steps, 10 runs (80 to 129 atoms): 62 to 456 s each on 16 vCPUs (AMD EPYC, Intel Xeon).", "r²SCAN+rVV10 single point in our DFT code, with a search for lower electronic states, 13 runs (80 to 129 atoms): 179 to 398 s each on 16 vCPUs (AMD EPYC, Intel Xeon).", "r²SCAN+rVV10 relaxation of a molecule in our DFT code, with the learned potential PET-MAD choosing the steps (49 atoms): 59 s on 16 vCPUs (AMD EPYC).", "r²SCAN+rVV10 single point of a molecule in our DFT code, with a search for lower electronic states (49 atoms): 69 s on 16 vCPUs (AMD EPYC).", "r²SCAN+rVV10 search for saddles and their ends in our DFT code, with the learned potential PET-MAD choosing the steps (129 atoms): 10,526 s on 16 vCPUs (AMD EPYC).", "search for the lowest product with the learned potential PET-MAD and D3(BJ) (129 atoms): 475 s on 16 vCPUs (Intel Xeon).", "r²SCAN+rVV10 relaxation of a molecule in our DFT code, with the learned potential PET-MAD choosing the steps, 2 runs (13 atoms): 37 to 41 s each on 8 vCPUs (AMD EPYC).", "r²SCAN+rVV10 single point of a molecule in our DFT code, with a search for lower electronic states, 2 runs (13 atoms): 26 to 28 s each on 8 vCPUs (AMD EPYC).", "rev-vdW-DF2 single point of a molecule in our DFT code, with a search for lower electronic states (49 atoms): 48 s on 16 vCPUs (AMD EPYC).", "RPBE single point of a molecule in our DFT code, with a search for lower electronic states (49 atoms): 21 s on 16 vCPUs (AMD EPYC).", "HSE06-D3(BJ) single point of a molecule in our DFT code, with a search for lower electronic states (49 atoms): 12 s on one H200.", "ωB97M-V single point of a molecule in our DFT code, with a search for lower electronic states (49 atoms): 19 s on one H200.", "rev-vdW-DF2 single point of a molecule in our DFT code, with a search for lower electronic states (13 atoms): 26 s on 8 vCPUs (AMD EPYC).", "RPBE single point of a molecule in our DFT code, with a search for lower electronic states (13 atoms): 23 s on 8 vCPUs (Intel Xeon).", "HSE06-D3(BJ) single point of a molecule in our DFT code, with a search for lower electronic states (13 atoms): 30 s on 8 vCPUs (AMD EPYC).", "ωB97M-V single point of a molecule in our DFT code, with a search for lower electronic states (13 atoms): 77 s on 8 vCPUs (AMD EPYC).", "rev-vdW-DF2 single point in our DFT code, with a search for lower electronic states (80 atoms): 116 s on 16 vCPUs (Intel Xeon).", "RPBE single point in our DFT code, with a search for lower electronic states (80 atoms): 105 s on 16 vCPUs (AMD EPYC).", "HSE06-D3(BJ) single point in our DFT code, with a search for lower electronic states (80 atoms): 20 s on one H200.", "ωB97M-V single point in our DFT code, with a search for lower electronic states (80 atoms): 57 s on one H100.", "rev-vdW-DF2 single points on 4 structures in our DFT code, with a search for lower electronic states (129 atoms): 534 s on 16 vCPUs (AMD EPYC).", "RPBE single points on 4 structures in our DFT code, with a search for lower electronic states (129 atoms): 596 s on 16 vCPUs (AMD EPYC).", "HSE06-D3(BJ) single points on 4 structures in our DFT code, with a search for lower electronic states (129 atoms): 97 s on one H200.", "ωB97M-V single points on 4 structures in our DFT code, with a search for lower electronic states (129 atoms): 333 s on one H200.", "r²SCAN+rVV10 force constants by finite differences in our DFT code, 6 runs (49 to 129 atoms): 641 to 2,524 s each on 16 vCPUs (AMD EPYC).", "r²SCAN+rVV10 force constants by finite differences in our DFT code (13 atoms): 198 s on 8 vCPUs (AMD EPYC)."]}